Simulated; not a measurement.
{"formula": "Zr5N6", "space_group": "C2/m", "property": "electric field gradients and quadrupole couplings", "method": {"name": "r²SCAN", "program": "dft", "known_error": "In our tests on 74 crystals, 83 quadrupole couplings of various elements lay typically 10% from the measured ones, and within 25% four times in five, though small ones can be far off."}, "notes": ["The gradients are for atoms at rest. Vzz is the tensor's principal value of largest size. A coupling is the size of eQVzz/h, for the isotope's tabulated quadrupole moment Q (Stone, IAEA, INDC(NDS)-0833, 2021). A site's number counts its element's sites in the structure's order."], "caution": "Some of these results are doubtful; see the notes after them.", "structure": {"cell": {"a": 5.59, "b": 9.662, "c": 5.563, "beta": 109.37}, "sites": [["Zr", "2a", 0, 0, 0], ["Zr", "4g", 0, 0.34, 0], ["Zr", "4h", 0, 0.167, 0.5], ["N", "4i", 0.2356, 0, 0.7567], ["N", "8j", 0.2366, 0.175, 0.2395]], "relaxed_in": "r²SCAN", "starting_structure": "a calculated one from the Alexandria database"}, "values": {"sites": {"Zr1": {"Vzz_1e21_V_per_m2": -10.4, "asymmetry": 0.19, "isotope": "91Zr", "quadrupole_coupling_size_MHz": 44.4, "highest_NQR_line_MHz": 13.2}, "Zr2": {"Vzz_1e21_V_per_m2": 5.76, "asymmetry": 0.05, "isotope": "91Zr", "quadrupole_coupling_size_MHz": 24.5, "highest_NQR_line_MHz": 7.35}, "Zr3": {"Vzz_1e21_V_per_m2": -1.04, "asymmetry": 0.17, "isotope": "91Zr", "quadrupole_coupling_size_MHz": 4.44, "highest_NQR_line_MHz": 1.32}, "N1": {"Vzz_1e21_V_per_m2": -0.69, "asymmetry": 0.81, "Vzz_axis": "towards a neighbouring Zr", "isotope": "14N", "quadrupole_coupling_size_MHz": 0.339, "highest_NQR_line_MHz": 0.322}, "N2": {"Vzz_1e21_V_per_m2": -0.68, "asymmetry": 0.71, "Vzz_axis": "at 13° to its shortest bond (to Zr)", "isotope": "14N", "quadrupole_coupling_size_MHz": 0.335, "highest_NQR_line_MHz": 0.31}}}, "ground_state": {"method": "r²SCAN", "program": "dft", "energy_above_hull_meV_per_atom": 28, "magnetic_order": "none"}, "notes_on_the_results": {"notes": ["By Löwdin's projections, N1's p orbital along the axis of Vzz holds 1.43 electrons, and the two across it 1.41 each on average; N2's p orbital along the axis of Vzz holds 1.43 electrons, and the two across it 1.41 each on average. These counts move charge from anions to cations, so they compare only between sites with like neighbours, and to about 0.03 electron. In our tests an imbalance of under 0.2 electron followed the gradient poorly.", "At Zr1, Zr2 and Zr3, a coarser mesh of k-points may change the gradient by up to a quarter, or by 0.04 × 10²¹ V/m² where it is small.", "Where the asymmetry is near 1, Vzz's sign and axis say little."]}, "run_times": {"this_property": ["r²SCAN single point with electric field gradients, 2 runs (11 atoms): 9 s (600 k-points) and 14 s (1,584 k-points) on 16 vCPUs (AMD EPYC).", "r²SCAN single point (11 atoms, 600 k-points): 14 s on 16 vCPUs (AMD EPYC).", "Together these used 9.9 vCPU-minutes."]}}